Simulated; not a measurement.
{"formula": "ZnWN2", "space_group": "P6_3/mmc", "property": "lattice thermal conductivity", "of": {"temperature_K": 600}, "method": {"name": "the phonons' Boltzmann equation with three-phonon, four-phonon and isotope scattering, and wave-like tunnelling between branches, on forces from r²SCAN", "program": "The DFT code, phono3py 4.13 and FourPhonon 1.3, with our own scripts for the force constants", "known_error": "In our test of r²SCAN near 300 K on 44 crystals that are bonded in three dimensions, it lay typically 13% above single crystals' measured values and 50% above polycrystals', and one in ten was off by a factor of 2."}, "notes": ["The crystal is taken as perfectly ordered, and any mixing of its elements on one kind of site, as in a solid solution, would usually lower the conductivity, and greatly if their masses differ widely.", "The conductivity is a mean over directions, for the perfect lattice as it is at 0 K, whether or not that survives to this temperature.", "The force constants were fitted to the forces in 78 randomly displaced supercells, with Born charges found by perturbation theory with r²SCAN.", "The strongest bonds set the cubic forces' share, which says little of a loosely held atom.", "The carriers' medians are weighted by the heat that each mode carries, and that of the free path needn't be the product of the other two. These medians follow whichever modes still carry the heat, so more scattering can raise them.", "The carriers' speed along a direction is only its part that way, and the figures that name no direction are of the mean.", "Branches are counted from the lowest at each wavevector.", "The phonons' mesh has 1,445 wavevectors, and a listed mode's share of the heat is that of all its equivalent wavevectors together. The modes nearest Γ also stand for the longer waves that the mesh misses, so their shares, and those of the lowest frequencies, depend on the mesh. The four-phonon rates are sampled at random, so the lifetime and share of a mode that is scattered mostly that way can be far off.", "Tunnelling between branches is in the conductivity, and is left out of the shares of the heat and of the medians.", "The grains' walls are taken to scatter every phonon. The values by axis within one grain have the bulk crystal's tunnelling.", "Wavevectors q are in the reciprocal axes of the conventional cell.", "The values leave out spin–orbit coupling."], "caution": "Some of these results are doubtful; see the notes after them.", "structure": {"cell": {"a": 2.904, "c": 10.768}, "sites": [["Zn", "2a", 0, 0, 0], ["W", "2c", "1/3", "2/3", 0.25], ["N", "4f", "1/3", "2/3", 0.6294]], "relaxed_in": "r²SCAN", "starting_structure": "a calculated one from the Open Quantum Materials Database"}, "values": {"conductivity_W_per_m_K": 7.1, "conductivity_by_axis_W_per_m_K": {"a": 9.0, "b": 9.0, "c": 3.4}, "isotopically_pure_conductivity_W_per_m_K": 7.2, "conductivity_in_100_nm_grains_W_per_m_K": 6.3, "conductivity_by_axis_within_one_100_nm_grain_W_per_m_K": {"a": 8.0, "b": 8.0, "c": 2.9}, "frequency_below_which_heat_is_carried_in_100_nm_grains_cm-1": {"50%": 152, "90%": 246}, "percent_of_heat_by_the_lowest_three_branches_in_100_nm_grains": 22, "lattice_thermal_diffusivity_mm2_per_s": 1.8, "isochoric_heat_capacity_MJ_per_m3_K": 3.89, "heat_carriers": {"median_free_path_nm": 7.7, "median_speed_km_per_s": 2.8, "median_lifetime_ps": 2.6, "percent_of_heat_capacity_that_carries_half_the_heat": 6.1}, "heat_carriers_along_the_best_direction": {"median_speed_km_per_s": 2.2, "median_lifetime_ps": 2.5, "percent_of_heat_capacity_that_carries_half_the_heat": 3.7}, "heat_carriers_along_the_worst_direction": {"median_speed_km_per_s": 2.3, "median_lifetime_ps": 3.0, "percent_of_heat_capacity_that_carries_half_the_heat": 0.69}, "frequency_below_which_heat_is_carried_cm-1": {"50%": 150, "90%": 243}, "percent_of_heat_by_frequency_cm-1": {"0 to 50": 7, "50 to 100": 18, "100 to 150": 27, "150 to 200": 25, "200 to 250": 15, "250 to 300": 3, "300 to 350": 0, "350 to 400": 0, "400 to 450": 0, "450 to 500": 0, "over 500": 5}, "percent_of_heat_by_branch": {"1": 6, "2": 8, "3": 11, "4": 8, "5": 9, "6": 10, "7 to 24": 48}, "modes_that_carry_the_most_heat": [{"branch": 3, "at": "q = (1/17, 0, 0)", "equivalent_wavevectors": 6, "frequency_cm-1": 54, "speed_km_per_s": 6.8, "lifetime_ps": 12, "percent_of_heat": 3.4}, {"branch": 2, "at": "q = (1/17, 0, 1/5)", "equivalent_wavevectors": 12, "frequency_cm-1": 39, "speed_km_per_s": 4.3, "lifetime_ps": 9.9, "percent_of_heat": 1.8}, {"branch": 4, "at": "q = (1/17, 0, 1/5)", "equivalent_wavevectors": 12, "frequency_cm-1": 60, "speed_km_per_s": 6.1, "lifetime_ps": 4.2, "percent_of_heat": 1.6}, {"branch": 2, "at": "q = (1/17, 0, 0)", "equivalent_wavevectors": 6, "frequency_cm-1": 31, "speed_km_per_s": 3.8, "lifetime_ps": 17, "percent_of_heat": 1.5}, {"branch": 3, "at": "q = (0, 0, 1/5)", "equivalent_wavevectors": 2, "frequency_cm-1": 41, "speed_km_per_s": 6.4, "lifetime_ps": 18, "percent_of_heat": 1.3}, {"branch": 10, "at": "q = (3/17, 1/17, 1/5)", "equivalent_wavevectors": 24, "frequency_cm-1": 183, "speed_km_per_s": 4.1, "lifetime_ps": 4.3, "percent_of_heat": 1.1}, {"branch": 3, "at": "q = (1/17, 0, 2/5)", "equivalent_wavevectors": 12, "frequency_cm-1": 55, "speed_km_per_s": 4.5, "lifetime_ps": 5.2, "percent_of_heat": 0.9}, {"branch": 9, "at": "q = (2/17, 1/17, 2/5)", "equivalent_wavevectors": 24, "frequency_cm-1": 150, "speed_km_per_s": 4.5, "lifetime_ps": 2.6, "percent_of_heat": 0.8}], "heat_capacity_weighted_anharmonic_linewidth_percent_of_frequency": 3.2, "cubic_forces_at_classical_thermal_displacements_percent_of_harmonic": 16, "four_phonon_percent_of_heat_carrying_phonons_scattering": 31, "tunnelling_percent_of_conductivity": 4}, "ground_state": {"method": "r²SCAN", "program": "dft", "energy_above_hull_meV_per_atom": 35, "magnetic_order": "none"}, "notes_on_the_results": {"notes": ["The conductivity would be 76% higher without four-phonon scattering, and 11% lower in the relaxation-time approximation. The rise without four-phonon scattering is more than those collisions' share suggests, partly since it rests on modes with little other scattering, which are sampled coarsely.", "Our own correction for the longest sound waves, which phono3py's mesh samples poorly, gives 5% of the conductivity.", "Tunnelling isn't calculated again for the mean values without four-phonon scattering, with one isotope of each element and in grains, but is held at 0.31 W/(m K).", "By the fitted force constants, the lowest optical mode at Γ is 53 cm⁻¹, moving the atoms mostly perpendicular to c, with 87% of its kinetic energy on W and 13% on N; and the lowest mode of the waves that double the cell, at A, is 35 cm⁻¹, moving the atoms mostly perpendicular to c, with 70% of its kinetic energy on W, 20% on Zn and 11% on N. Under 40 cm⁻¹ the fit can be off by tens of cm⁻¹, and can hide a weak instability.", "A separate calculation of its harmonic spectrum, by frozen waves, found no imaginary mode at its own wavevectors.", "The remaining notes are on the crystal's structure and ground state.", "Another structure of this formula, one built by analogy with a form of ZnMoN₂, in space group P6_3mc, lies 24 meV per atom below the crystal.", "In r²SCAN, a gap as narrow as this crystal's is often half the real one, or less."]}, "run_times": {"this_property": ["Drawing of randomly displaced supercells: 1 s on 4 vCPUs (AMD EPYC).", "r²SCAN single point, 44 runs: from 8 s to 20 s (both of those: 40 atoms, 24 k-points) on 16 vCPUs (AMD EPYC), summing to 10 min.", "r²SCAN single point, 38 runs: from 14 s (24 atoms, 32 k-points) to 28 s (32 atoms, 24 k-points) on 4 vCPUs (AMD EPYC), summing to 14 min.", "r²SCAN DFPT permittivity and Born charges with their ground state (8 atoms, 243 k-points, further k-points of its own for the field's response): 18 s on 4 vCPUs (AMD EPYC).", "phono3py and FourPhonon, phonon Boltzmann transport with three-phonon scattering and randomly sampled four-phonon processes, after a fit of force constants to given forces (8 atoms, 1,445 three-phonon q-points): 4.9 min on 16 vCPUs (AMD EPYC).", "Together these used 5.0 vCPU-hours."]}}